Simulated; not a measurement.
{"formula": "CaLa2MoO6", "space_group": "P2_1/c", "property": "Bader charges", "method": {"name": "r²SCAN+U (U = 2.7 eV on Mo), with Bader's analysis of the density", "program": "our DFT code", "known_error": "In our tests on over 100 crystals, our DFT code's and VASP's mean charges of an element differed by 0.01 e in the median, and by about 0.3 e at most, in perchlorates, where our DFT code's match a calculation with all the electrons."}, "notes": ["A Bader charge is not an oxidation state: in a salt it's usually smaller, and in an alloy it also counts how the atoms share the space.", "Our own script averages the atoms' charges, and gives any maximum of the density on a bond between two like atoms of a non-metal or metalloid to those atoms.", "The remaining notes are on the crystal's structure and ground state.", "The gap in r²SCAN+U may be too narrow, but a U on Mo or W can also open a gap in a crystal that is really a metal.", "r²SCAN+U can choose the wrong magnetic order, or give one to a crystal that really has none."], "values": {"mean_charges_e": {"Ca": 1.55, "La": 2.13, "Mo": 2.32, "O": -1.35}, "mean_basin_volumes_Å3": {"Ca": 10.8, "La": 18.5, "Mo": 10.4, "O": 13.7}}, "structure": {"cell": {"a": 5.756, "b": 5.966, "c": 10.032, "beta": 125.34}, "sites": [["Ca", "2a", 0, 0, 0], ["La", "4e", 0.2649, 0.0548, 0.7468], ["Mo", "2d", 0.5, 0, 0.5], ["O", "4e", 0.1531, 0.044, 0.2675], ["O", "4e", 0.2628, 0.6866, 0.0585], ["O", "4e", 0.386, 0.2179, 0.0636]], "relaxed_in": "r²SCAN+U (U = 2.7 eV on Mo)", "starting_structure": "a calculated one from the Alexandria database"}, "ground_state": {"method": "r²SCAN+U", "program": "our DFT code", "energy_above_hull_meV_per_atom": 1, "magnetic_order": "antiferromagnetic"}, "run_times": {"this_property": ["Our DFT code, r²SCAN+U single point with Bader charges (40 atoms, 80 k-points, spin-polarised): 3.4 min on 16 vCPUs (AMD EPYC)."]}}